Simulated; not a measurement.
{"formula": "Pd2NiGa", "space_group": "Fm-3m", "property": "relaxed structure and formation energy", "method": {"name": "r²SCAN", "program": "dft", "known_error": "On magnetic metals in our tests, it missed measured formation enthalpies by 0.08 eV per atom and volumes by 2% on average. Its competing phases and elements may have used any of our builds. Put on one zero, their energies agreed within 0.13 meV per atom in nine of ten, but about one magnetic run in fifty ended in another state."}, "notes": ["A learned potential took the relaxation's first steps, and DFT finished it. No distortion of lower symmetry was looked for, except any that an order of spins or orbitals brings, so the crystal may be unstable against one.", "The hull is built from a list of measured and predicted phases of these elements, in the same method. Most of those were relaxed by a learned potential and then loosely by DFT, which in a few left the potential's cell as it was.", "In our tests the cohesive energies of 22 transition metals missed by 0.4 eV per atom on average, and a compound carries its elements' errors in proportion.", "The states at the Fermi level are averaged over about 0.1 eV.", "The formation energy is relative to fcc Pd (ferromagnetic in r²SCAN, unlike the real metal; the moments lower that metal by about 10 meV per Pd atom), ferromagnetic fcc Ni and α-Ga.", "Our list of phases has no other structure of this formula, so none was compared."], "caution": "Some of these results are doubtful; see the notes after them.", "structure": {"cell": {"a": 5.993}, "sites": [["Pd", "8c", 0.25, 0.25, 0.25], ["Ni", "4a", 0, 0, 0], ["Ga", "4b", 0.5, 0.5, 0.5]], "relaxed_in": "r²SCAN", "before_relaxation": {"source": "a calculated one from the Alexandria database", "space_group": "Fm-3m", "cell": {"a": 6.063}, "sites": [["Pd", "8c", 0.25, 0.25, 0.25], ["Ni", "4a", 0, 0, 0], ["Ga", "4b", 0.5, 0.5, 0.5]]}}, "values": {"formation_energy_eV_per_atom": -0.379, "energy_above_hull_meV_per_atom": 105, "cohesive_energy_eV_per_atom": 4.3, "band_gap_eV": 0.0, "states_at_fermi_level_per_eV_per_atom": 0.61, "unenhanced_sommerfeld_coefficient_mJ_per_K2_per_mol_of_atoms": 1.44, "density_g_per_cm3": 10.53, "volume_Å3_per_atom": 13.45, "magnetic_order": "antiferromagnetic", "kind_of_order_is_decided_in_this_method": false, "net_moment_μB_per_formula_unit": 0.0, "dimensions_of_bonding": 3, "is_polar": false, "nearest_neighbours_Å": {"Pd–Ga": 2.6, "Pd–Ni": 2.6}, "neighbours": {"Pd": "4 Ga at 2.60 Å, 4 Ni at 2.60 Å and 6 Pd at 3.00 Å", "Ni": "8 Pd at 2.60 Å and 6 Ga at 3.00 Å", "Ga": "8 Pd at 2.60 Å and 6 Ni at 3.00 Å"}, "lowest_mixture_of_other_formulas": [{"formula": "Pd2Ga", "space_group": "Pnma", "share_of_atoms": 0.75, "formation_energy_eV_per_atom": -0.645, "structure_is_from": "the Materials Project"}, {"formula": "Ni", "share_of_atoms": 0.25}], "energy_above_that_mixture_meV_per_atom": 105}, "notes_on_the_results": {"notes": ["The magnetic order is undecided, since the lowest states are too close to rank with confidence. DFT often gives a metal weak moments that the real one lacks, so this one's may not be real."]}, "run_times": {"relaxation_and_ground_state": ["The learned potential PET-OMat, first guess at the structure, which DFT may not use (4 atoms): 11 s on 4 vCPUs (AMD EPYC).", "r²SCAN single point, 6 runs: from 7 s (4 atoms, 9×9×9 k-mesh, light settings) to 38 s (8 atoms, 432 k-points, spin-polarised, light settings) on 4 vCPUs (Intel Xeon), summing to 95 s.", "r²SCAN single point (8 atoms, 2,048 k-points, spin-polarised): 29 s on 16 vCPUs (Intel Xeon).", "r²SCAN relaxation (4 atoms, 9×9×9 k-mesh, spin-polarised, 5 steps): 16 s on 4 vCPUs (Intel Xeon).", "r²SCAN relaxation (4 atoms, 16×16×16 k-mesh, spin-polarised, 4 steps): 15 s on 16 vCPUs (Intel Xeon).", "r²SCAN single point with band energies (8 atoms, 2,048 k-points, bands at 213 k-points, spin-polarised): 43 s on 16 vCPUs (Intel Xeon).", "Together these used 31 vCPU-minutes."]}}